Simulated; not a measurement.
{"formula": "PtAsBr", "space_group": "P4_2/mmc", "property": "optical response and colour of a metal", "method": {"name": "r²SCAN+rVV10", "program": "dft", "known_error": "In our tests on 21 metals, its reflectance near 633 nm missed the measured one by 4 percentage points in the median, but by 19 to 28 in copper, TiN and AuAl₂, and in an earlier test by 38 in VN."}, "notes": ["The spectrum is that of independent particles, without local fields or spin–orbit coupling. The free electrons' damping isn't calculated, but taken as 0.1 eV. The transitions between bands are smeared by 0.1 eV, and their lifetimes, which would smooth peaks and dips, are left out.", "The lowest plasmon is taken as the first energy at which ε₁ rises through zero with an ε₂ under 2, or under 5 if that zero is sharp. The strongest peak of energy loss can lie far higher. Over 8 eV ε₁ often grazes zero, so the plasmon can be many eV wide, and another zero could have counted. Its energy hasn't been tested against measurement."], "caution": "Some of these results are doubtful; see the notes after them.", "values": {"unscreened_plasma_energy_of_free_electrons_eV": 2.3, "least_unscreened_plasma_energy_over_polarisations_eV": 0.46, "polarisation_of_plasmon_and_onset": "along c", "lowest_plasmon_eV": 18.18, "interband_onset_eV": null, "reflectance_percent": {"450 nm": 46, "550 nm": 47, "633 nm": 47, "650 nm": 47}, "permittivity_at_633_nm": {"ε1": 5.1, "ε2": 5.2}, "interband_ε2": {"0.5 eV": 25, "0.75 eV": 19, "1 eV": 14, "1.25 eV": 9.1, "1.5 eV": 5.7, "2 eV": 5.2, "3 eV": 9.1, "5 eV": 6.5}, "colour_CIELAB": {"L*": 74, "a*": 0, "b*": 1, "C*": 1}, "sunlight_absorbed_by_an_opaque_piece_percent": 54, "daylight_through_a_10_nm_film_percent": 39, "width_of_hyperbolic_range_eV": 1.68, "absorption_of_a_small_sphere_in_water_um2_per_um3": {"400 to 700 nm": 18, "700 to 1350 nm": 2.2}, "mean_interband_ε2_from_800_to_2500_nm": 14}, "structure": {"cell": {"a": 7.685, "c": 4.957}, "sites": [["Pt", "4j", 0.2513, 0, 0], ["As", "4l", 0.1957, 0, 0.5], ["Br", "4k", 0.2321, 0.5, 0.5]], "relaxed_in": "r²SCAN+rVV10", "starting_structure": "a calculated one, made by putting other elements into a structure from the Materials Project or the Crystallography Open Database and relaxing it with the learned potential PET-OMat"}, "ground_state": {"method": "r²SCAN+rVV10", "program": "dft", "energy_above_hull_meV_per_atom": 34, "magnetic_order": "none"}, "notes_on_the_results": {"notes": ["A reflectance is a flat surface's at normal incidence, and the colour is that of its mirror reflection in daylight. They and ε are means over polarisations. The film is free-standing, and the sunlight is AM1.5G. The sphere is far smaller than the wavelength, and a value for a range is a mean over photon energy.", "The crystal is so anisotropic that the film is calculated from the whole tensor of ε, and not from its mean. The film's value is the daylight that passes through flat grains which are much wider than the wavelength, averaged over all their orientations, for unpolarised light that falls face on. A single crystal 10 nm thick would pass 31 to 45%, depending on its orientation. A film whose grains are far smaller than its thickness would pass 40%, by Bruggeman's effective medium. We haven't tested either model of the grains against a measured film, and grains of a size between them can give a value outside both.", "The free electrons' plasma energy is 2.30 eV (0.5 across c and 3.9 along c). The plasmon is given for light polarised along c, where the crystal conducts best. That polarisation's ε₁ first rises through zero at 3.87 eV, but with an ε₂ of 3.7 that is too damped to count as a plasmon. With such a loss a zero counts only if its width is under a fifth of its energy, and this one's width is more than that energy. The lowest zero that is sharp, or has little loss, is the plasmon at 18.18 eV. By axis, the lowest plasmons are: 5.35 eV across c and none under 8 eV (a zero at 3.87 eV is too damped) along c.", "Up to 8 eV, the mean ε₂ of the transitions between bands has local peaks of 9.6 at 3.1 eV and 5.9 at 6.7 eV. For light polarised along c, the ε₂ of the transitions between bands is already over 1 at 0.3 eV, the lowest energy that is looked at, so no onset is given. A clear window, in which it stays under 1 just above the plasmon, is looked for only where the plasmon lies under 5 eV.", "At 633 nm, by axis, ε is 13 + 3.6i across c and −12 + 8.3i along c. Depending on the polarisation, it reflects 34% across c and 73% along c, a contrast of 40 points by the unrounded values.", "The absorption of a small sphere of it in water has no strong, clear peak between 0.5 and 5 eV, but rises to 63 μm² per μm³ by 5 eV. The sphere's plasmon needs ε₁ near −3.5 and a small ε₂.", "From 1.07 eV to 2.75 eV the crystal is hyperbolic: ε₁ is negative for one polarisation and positive for another, and in both larger in size than ε₂. The loss matters least at 1.44 eV, where ε is 12 + 2.2i across c and −24 + 14i along c. Its lower end is set by the negative ε₁, and just beyond it ε is −36 + 37i along c. Its upper end is set by the positive ε₁, and just beyond it ε is 12 + 12i across c. The next widest such range is from 0.30 to 0.62 eV.", "Its free electrons move almost only along one direction. Such a metal often opens a gap by a Peierls distortion, which needs a larger cell or less symmetry than the relaxation allows."]}, "run_times": {"this_property": ["r²SCAN+rVV10 single point with independent-particle optics (12 atoms, 192 k-points, 96-point k-mesh for the optics, 183 bands, k·p interpolation between the k-points): 2.3 min on 4 vCPUs (Intel Xeon)."]}}